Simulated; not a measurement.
{"formula": "CoAsP", "space_group": "P2_1", "property": "elastic stiffness", "method": {"name": "r²SCAN, from the stresses under strains of about 1% with the atoms relaxed, at 0 K", "program": "dft", "known_error": "In our tests of r²SCAN on semiconductors and insulators without moments, the bulk modulus was typically 6% from the measured one (167 crystals), and the shear modulus 4%, mostly too high (57). The strained cells have tetrahedra with Blöchl's correction."}, "notes": ["The constants are the independent ones, in Voigt's notation, with x along a and y in the plane of a and b.", "The first three moduli are a polycrystal's, as Hill's means of Reuss's and Voigt's bounds, and they give the sound speeds and the Debye temperature. The hydrostatic bulk modulus is a single crystal's, in the limit of zero pressure. The minimum conductivity is Cahill's estimate of what vibrations alone would carry in the same solid fully disordered, at high temperature, and isn't the crystal's.", "An elastically stable crystal can still have unstable vibrations.", "The remaining notes are on the crystal's structure and ground state.", "r²SCAN puts the magnetic metals Cr, Fe and Co too low in energy beside many of their compounds, so one that has been made can seem unstable, most of all where that element is among its competing phases."], "caution": "The crystal's structure or ground state is in some doubt; see the notes after the results.", "values": {"bulk_modulus_GPa": 157, "shear_modulus_GPa": 119, "young_modulus_GPa": 285, "poisson_ratio": 0.2, "elastically_stable": true, "elastic_constants_GPa": {"C11": 328, "C12": 54.7, "C13": 80.6, "C22": 394, "C23": 53.8, "C33": 324, "C44": 113, "C55": 93.1, "C66": 140, "C15": 21.8, "C25": -8.9, "C35": -52.0, "C46": -31.9}, "density_g_per_cm3": 6.46, "hydrostatic_bulk_modulus_GPa": 156, "bulk_modulus_bounds_GPa": [156, 158], "shear_modulus_bounds_GPa": [111, 126], "universal_anisotropy_index": 0.69, "bulk_over_shear_modulus": 1.32, "young_moduli_along_x_y_z_GPa": [289, 379, 265], "linear_compressibilities_along_x_y_z_per_TPa": [2.06, 1.95, 2.42], "longitudinal_sound_speed_km_per_s": 6.98, "transverse_sound_speed_km_per_s": 4.29, "mean_sound_speed_km_per_s": 4.73, "debye_temperature_K": 583, "minimum_lattice_thermal_conductivity_W_per_m_K": 1.5}, "structure": {"cell": {"a": 5.711, "b": 5.685, "c": 5.768, "beta": 115.26}, "sites": [["Co", "2a", 0.2199, 0, 0.4739], ["Co", "2a", 0.2375, 0.5028, 0.9556], ["As", "2a", 0.1601, 0.8756, 0.0712], ["As", "2a", 0.342, 0.3761, 0.3869], ["P", "2a", 0.1568, 0.6385, 0.5752], ["P", "2a", 0.3467, 0.1347, 0.8811]], "relaxed_in": "r²SCAN", "starting_structure": "a calculated one from the Alexandria database"}, "ground_state": {"method": "r²SCAN", "program": "dft", "energy_above_hull_meV_per_atom": 30, "magnetic_order": "none"}, "notes_on_the_results": {"notes": ["The remaining notes are on the crystal's structure and ground state.", "The crystal lies 30 meV per atom above another structure of this formula, one from Alexandria in space group P2_1/c.", "In r²SCAN, a gap as narrow as this crystal's is often half the real one, or less."]}, "run_times": {"this_property": ["r²SCAN relaxation in a fixed cell for the elastic constants, 8 runs (12 atoms, 12×12×12 k-mesh): from 69 s (5 steps) to 2.4 min (6 steps) on 16 vCPUs (AMD EPYC), summing to 13 min."]}}